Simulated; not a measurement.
{"formula": "InAlP2", "space_group": "P-4m2", "property": "a dopant's or impurity's charge states, levels and formation energy", "of": {"defect": "Hf on In's site"}, "series": ["Guests on In's site in InAlP2 (P-4m2)", "Hf on In's site in different crystals"], "results": {"r²SCAN": {"method": {"name": "r²SCAN supercell at one k-point, searched from several starting structures in PBEsol, corrected for its size, and set against HSE06's band edges, with the energies of the states that are stable or nearly so from a larger supercell of 96 atoms", "program": "VASP 6.6.1 for the supercells and the alignment of the band edges, and our DFT code for the host's permittivities, gap in HSE06 and competing phases, with our own scripts for the search, the relaxations and the size correction", "known_error": "As it's run here, against 33 measured levels of 4d and 5d metals on a site (21 in Si or Ge), this method was 0.18 eV off on average, or 14% of the gap (35% at worst), and mostly too high, where guessing mid-gap is 26% off. Any that it didn't find in the gap (5) count as at its edge. That passed our mark. As it's run here, 16 levels of single donors were 0.12 eV from measured ones on average, or 39% of their mean depth. It gave no value for 4 more, which may be the harder ones. The tests of the method as it's run here weren't blind: the calculation, and our rules for which values count, were refined after results on those cases had been seen, though nothing was fitted to them. With earlier builds and no larger supercell, a blind test missed our pass mark on 20 donors, whose depths were 0.15 eV from measured ones on average (75% of the mean depth). Formation energies were checked only for 8 interstitial 3d metals in Si, and were 0.43 eV (16%) from measured ones on average, and mostly too low.", "formation_energies": "They are VASP's, all raised by 0.01 eV, which is our DFT code's difference from it on single points at a charge of +1, each with its own elements. That is because VASP's PAW files here are lighter."}, "values": {"host_band_gap_in_HSE06_eV": 2.27, "stable_charges": [1, 0], "further_charges_may_be_stable": true, "transition_levels": [{"charges": "+1/0", "rests_on": "the carrier's orbital in the distorted cell without it, which avoids self-interaction", "above_valence_band_eV": 1.67, "below_conduction_band_eV": 0.6, "kind": "electron localised at the defect"}], "formation_energy_with_fermi_level_at_valence_band_top_eV": {"+1": 0.79, "0": 2.46, "-1": 5.0, "-2": 7.75}, "formation_energy_with_fermi_level_in_mid_gap_eV": 1.93, "growth_for_these_energies": {"favours_the_defect": "most", "chemical_potentials_from_elements_at_0_K_eV": {"Hf": -2.71, "In": -0.6}, "in_equilibrium_with": ["the phases into which the crystal would decompose, in its place", "solid InP from the Materials Project", "solid HfP from the Materials Project"]}, "unpaired_electrons": {"+1": 0, "0": 1}, "capture_of_a_carrier": {"charge_before": 0, "captures": "hole", "zero_phonon_line_eV": 1.67, "relaxation_energy_eV": 0.13, "mean_phonon_energy_meV": null, "huang_rhys_factor": null, "classical_barrier_to_nonradiative_capture_eV": null, "emission_peak_if_radiative_eV": 1.54, "emission_width_at_300_K_eV": 0.19}}, "bader_charges": {"method": "Bader's partition of r²SCAN's density in our DFT code, on VASP's structures and spins, in units of e. They are usually much smaller than formal charges.", "by_the_cell's_charge": {"+1": {"guest": 1.95, "atom_that_it_replaces": 0.97, "nearest_neighbours": [{"element": "P", "count": 4, "mean_charge": -1.7, "in_the_perfect_crystal": -1.59}]}}}, "second_code": {"method": "Our DFT code repeated the stable states in r²SCAN as single points on VASP's structures and spins, with its own PAW files and its own energies of the elements. It then searched each for a lower electronic state, with the spin free and the atoms held. The structures, the band edges, any change in a larger supercell and any hydrogen-like estimate are taken from the first calculation, so those aren't checked. For a localised carrier only the closed shell at its structure was repeated, since its energy is taken from that.", "levels_above_valence_band": {"(+1/0)": {"VASP_eV": 1.67, "dft_eV": 1.68, "difference_as_percent_of_the_gap": 0.3}}, "formation_energy_from_the_elements_in_mid_gap": {"VASP_eV": -0.2, "dft_eV": -0.19, "difference_as_percent": 3.6}, "search_by_charge": {"+1": "It found no state more than 0.05 eV lower."}}}, "HSE06": {"method": {"name": "HSE06 supercell at one k-point, with the atoms relaxed from where r²SCAN left them after a search in PBEsol, and corrected for its size, with r²SCAN's changes of energy in a larger supercell of 96 atoms", "program": "Our DFT code, after the semilocal runs in VASP 6.6.1, with our own scripts for the search, the relaxations and the size correction", "known_error": "As it's run here, against 33 measured levels of 4d and 5d metals on a site (21 in Si or Ge), this method was 0.12 eV off on average, or 10% of the gap (32% at worst), and mostly too high, where guessing mid-gap is 26% off. Any that it didn't find in the gap (6) count as at its edge. That passed our mark. As it's run here, 19 levels of single donors were 0.10 eV from measured ones on average, or 32% of their mean depth. It gave no value for 1 more, which may be the harder ones. The tests of the method as it's run here weren't blind: the calculation, and our rules for which values count, were refined after results on those cases had been seen, though nothing was fitted to them. With an earlier build of VASP, no larger supercell and the atoms held, a blind test missed our pass mark on 20 donors, whose depths were 0.13 eV from measured ones on average (59% of the mean depth)."}, "values": {"host_band_gap_eV": 2.27, "stable_charges": [1, 0], "further_charges_may_be_stable": true, "transition_levels": [{"charges": "+1/0", "above_valence_band_eV": 1.77, "below_conduction_band_eV": 0.5}], "capture_of_a_carrier": {"charge_before": 0, "captures": "hole", "zero_phonon_line_eV": 1.77, "relaxation_energy_eV": 0.13, "mean_phonon_energy_meV": null, "huang_rhys_factor": null, "classical_barrier_to_nonradiative_capture_eV": null, "emission_peak_if_radiative_eV": 1.64, "emission_width_at_300_K_eV": 0.19}}}, "DD-RSH-CAM": {"method": {"name": "DD-RSH-CAM supercell at one k-point, with the atoms relaxed from where r²SCAN left them after a search in PBEsol, and corrected for its size, with r²SCAN's changes of energy in a larger supercell of 96 atoms", "program": "Our DFT code, after the semilocal runs in VASP 6.6.1, with our own scripts for the search, the relaxations and the size correction", "known_error": "As it's run here, against 31 measured levels of 4d and 5d metals on a site (21 in Si or Ge), this method was 0.17 eV off on average, or 13% of the gap (32% at worst), and mostly too high, where guessing mid-gap is 25% off. Any that it didn't find in the gap (6) count as at its edge. That passed our mark. It gave no value for 2 more. As it's run here, 20 levels of single donors were 0.15 eV from measured ones on average, or 50% of their mean depth, and mostly too deep. The tests of the method as it's run here weren't blind: the calculation, and our rules for which values count, were refined after results on those cases had been seen, though nothing was fitted to them. With an earlier build of VASP, no larger supercell and the atoms held, a blind test missed our pass mark on 17 donors, whose depths were 0.19 eV from measured ones on average (79% of the mean depth)."}, "values": {"host_band_gap_eV": 2.38, "stable_charges": [1, 0], "further_charges_may_be_stable": true, "transition_levels": [{"charges": "+1/0", "above_valence_band_eV": 1.84, "below_conduction_band_eV": 0.54}], "capture_of_a_carrier": {"charge_before": 0, "captures": "hole", "zero_phonon_line_eV": 1.84, "relaxation_energy_eV": 0.13, "mean_phonon_energy_meV": null, "huang_rhys_factor": null, "classical_barrier_to_nonradiative_capture_eV": null, "emission_peak_if_radiative_eV": 1.71, "emission_width_at_300_K_eV": 0.19}}}}, "agreement": "The functionals r²SCAN, HSE06 and DD-RSH-CAM agree that this defect can turn positive (a donor level), and that it is stable at a charge of +1 and 0. A level counts here however deep it is, and needn't dope the crystal. Further charges may be stable in each. The one level that can be compared is (+1/0): r²SCAN, HSE06 and DD-RSH-CAM put it 74%, 78% and 77% of the way up their gaps, and differ by 4% of the gap. These results aren't independent: the hybrids start from r²SCAN's structures and spins, or from each other's, and try no other charge, and r²SCAN takes HSE06's band edges.", "formation_energy_from_the_elements_in_mid_gap": {"about": "The guest comes from its element at 0 K, and any atom that it replaces returns to its own, so no compound limits their chemical potentials. The Fermi level is in the middle of HSE06's gap, and each method has its own lowest charge there. The elements have r²SCAN's structures and magnetic orders in each method, but for weak moments and moves worth under 0.05 eV, and any change that r²SCAN found in a larger supercell is added in each. Unless it's noted otherwise, the r²SCAN and rev-vdW-DF2 values are VASP's, shifted by our DFT code's difference from it on single points in r²SCAN. The HSE06 value comes from the same code and supercells as its levels, with no dispersion forces. The rev-vdW-DF2 value comes from single points in VASP on r²SCAN's structures and spins, at each charge within 0.5 eV of the lowest in r²SCAN. HSE06's and rev-vdW-DF2's formation energies haven't been checked against measurements. HSE06's value rests on elemental Hf, and a hybrid is poorly suited to a metal with partly filled d bands.", "r²SCAN": {"program": "VASP, shifted towards our DFT code", "charge": 1, "energy_eV": -0.19}, "HSE06": {"program": "our DFT code", "charge": 1, "energy_eV": -0.16, "by_charge_with_fermi_level_at_valence_band_top_eV": {"+1": -1.29, "0": 0.48}}, "rev-vdW-DF2": {"program": "VASP, shifted towards our DFT code", "charge": 1, "energy_eV": -0.11}, "agreement": {"on_the_sign": "they agree", "spread_eV": 0.08, "spread_as_percent_of_the_mean_size": 52}}, "explaining_quantities": {"about": "These are for the first supercell, and the charges that came out stable, except those whose energy is only an estimate. Each functional relaxes from the last one's structure, and stops once it's predicted to gain under 8 meV more (16 in r²SCAN, after its first step), so distances may be a few hundredths of an Å off its own minimum, or still the last one's. One k-point can split bonds that should be equal, by as much as 6% for a soft centre in a narrow gap, and so a splitting of that size doesn't show a real distortion. A guest's move off its site may be false too. Orbitals are Kohn–Sham ones at the supercell's one k-point, which misses the band edges, and count from that functional's own valence-band top with no correction for the cell's charge, so they aren't transition levels. The nearest atoms needn't all be bonded.", "host_band_edges_on_r²SCAN's_structure_with_the_mean_potentials_aligned": {"r²SCAN": {"valence_band_top_eV": 0.0, "conduction_band_bottom_eV": 1.92}, "HSE06": {"valence_band_top_eV": -0.27, "conduction_band_bottom_eV": 2.0}}, "host_static_permittivity_in_r²SCAN_principal_values": [10.9, 10.9, 11.0], "r²SCAN": {"moments_and_shares": "within VASP's atomic spheres", "nearest_atoms_of_the_replaced_atom_Å": {"P": [2.54, 2.54, 2.54, 2.54]}, "by_charge": {"+1": {"nearest_atoms_Å": {"P": [2.52, 2.52, 2.52, 2.52]}, "guest_off_its_site_Å": 0.02, "largest_move_of_a_host_atom_Å": 0.05, "the_cell's_moment_μB": 0, "highest_filled_orbital": {"eV": -0.43, "percent_on_the_guest": 1}, "lowest_empty_orbital": {"eV": 1.7, "percent_on_the_guest": 67}}, "0": {"nearest_atoms_Å": {"P": [2.5, 2.5, 2.5, 2.5]}, "guest_off_its_site_Å": 0.03, "largest_move_of_a_host_atom_Å": 0.07, "percent_of_the_trapped_carrier_on_the_guest": 66}}}, "HSE06": {"moments_and_shares": "Hirshfeld's and Voronoi's, in our DFT code", "nearest_atoms_of_the_replaced_atom_Å": {"P": [2.54, 2.54, 2.54, 2.54]}, "by_charge": {"+1": {"nearest_atoms_Å": {"P": [2.51, 2.51, 2.51, 2.51]}, "guest_off_its_site_Å": 0.02, "largest_move_of_a_host_atom_Å": 0.05, "the_cell's_moment_μB": 0, "highest_filled_orbital": {"eV": -0.46, "percent_on_the_guest": 0}, "lowest_empty_orbital": {"eV": 2.16, "percent_on_the_guest": 39}}, "0": {"nearest_atoms_Å": {"P": [2.52, 2.53, 2.53, 2.53]}, "guest_off_its_site_Å": 0.02, "largest_move_of_a_host_atom_Å": 0.04, "the_cell's_moment_μB": 1, "moment_on_the_guest_μB": 0.57, "highest_filled_orbital": {"eV": 1.64, "percent_on_the_guest": 48}, "lowest_empty_orbital": {"eV": 2.35, "percent_on_the_guest": 13}}}}, "DD-RSH-CAM": {"moments_and_shares": "Hirshfeld's and Voronoi's, in our DFT code", "nearest_atoms_of_the_replaced_atom_Å": {"P": [2.54, 2.54, 2.54, 2.54]}, "by_charge": {"+1": {"nearest_atoms_Å": {"P": [2.5, 2.5, 2.5, 2.51]}, "guest_off_its_site_Å": 0.02, "largest_move_of_a_host_atom_Å": 0.06, "the_cell's_moment_μB": 0, "highest_filled_orbital": {"eV": -0.45, "percent_on_the_guest": 0}, "lowest_empty_orbital": {"eV": 2.31, "percent_on_the_guest": 38}}, "0": {"nearest_atoms_Å": {"P": [2.54, 2.54, 2.54, 2.54]}, "guest_off_its_site_Å": 0.03, "largest_move_of_a_host_atom_Å": 0.04, "the_cell's_moment_μB": 1, "moment_on_the_guest_μB": 0.57, "highest_filled_orbital": {"eV": 1.63, "percent_on_the_guest": 49}, "lowest_empty_orbital": {"eV": 2.5, "percent_on_the_guest": 12}}}}}, "structure": {"host": {"relaxed_in": "r²SCAN", "relaxed_by": "our DFT code", "cell": {"a": 4.016, "c": 5.694}, "sites": [["In", "1a", 0, 0, 0], ["Al", "1c", 0.5, 0.5, 0.5], ["P", "2g", 0, 0.5, 0.2724]], "starting_structure": "a calculated one, made by putting other elements into a structure from the Materials Project or the Crystallography Open Database and relaxing it with the learned potential PET-OMat"}, "defect_in_r²SCAN": {"supercell_vectors_Å": [[-4.016, -8.033, -5.694], [4.016, -8.033, 5.694], [-8.033, 4.016, 5.694]], "the_16_nearest_atoms_from_the_guest_by_charge_Å": {"+1": [["P", -0.01, 2.0, 1.53], ["P", 0.01, -2.0, 1.53], ["P", 1.98, 0.01, -1.56], ["P", -1.97, 0.0, -1.57], ["In", -4.02, 0.0, 0.01], ["In", 4.03, 0.0, 0.02], ["Al", 2.04, 2.0, 2.85], ["Al", -2.03, -2.01, 2.85], ["Al", 2.04, -2.01, 2.85], ["In", 0.02, 4.04, -0.04], ["In", 0.0, -4.04, -0.05], ["Al", -2.04, 2.01, 2.86], ["Al", 2.0, -2.03, -2.87], ["Al", -1.99, 2.04, -2.88], ["Al", -1.99, -2.04, -2.88], ["Al", 2.01, 2.04, -2.87]], "0": [["P", -1.98, 0.0, -1.52], ["P", 0.01, 1.95, 1.55], ["P", 0.0, -1.95, 1.56], ["P", 1.99, 0.01, -1.51], ["In", 0.01, -4.0, 0.05], ["Al", 2.01, -2.01, -2.81], ["Al", -1.99, 2.02, -2.82], ["Al", -2.0, -2.02, -2.82], ["In", 0.0, 4.01, 0.04], ["In", -4.01, 0.0, 0.04], ["Al", 2.02, 2.03, -2.82], ["Al", -2.0, 2.0, 2.87], ["In", 4.03, 0.01, 0.03], ["Al", -2.0, -2.0, 2.88], ["Al", 2.01, -2.0, 2.88], ["Al", 2.01, 2.01, 2.88]]}}}, "notes": {"on all the methods": ["Charges from +1 to −3 were calculated, in a supercell of 48 atoms whose images lie 10.6 Å apart. There, at one mean-value k-point, away from Γ, VASP relaxed 33 defect structures with PBEsol, and then, with r²SCAN, the best at each charge that the defect held. A relaxation stops, often at its first step in the second functional, once it is predicted to gain under 4 meV more in the first or 8 meV in the second (16 after its first step), and that gain is counted. One that runs out of steps may have up to 50 meV left. The size correction (after Kumagai and Oba) uses a static permittivity of 10.9 to 11.0 by axis. Of the structures in PBEsol, 12 began from random distortions, at charges of +1, 0 and −1. Where PBEsol left other forms near the best there, the lowest few were relaxed in r²SCAN too. That stage found no clearly lower state that is counted.", "Only the nearest neighbours are listed, so longer bonds may be left out.", "Every value leaves out spin–orbit coupling, which in r²SCAN narrows the host's gap by 0.05 eV (3%). It is strong in the 5d shell of Hf, so any level or spin that involves that shell is less sure.", "The host was relaxed with its symmetry kept. On a coarser k-mesh that both codes took, VASP's gap with the supercell's PAW files differs from our DFT code's in HSE06 by +0.003 eV (+0.1%), and in DD-RSH-CAM by +0.011 eV (+0.5%).", "DD-RSH-CAM's share of exact exchange comes from the electronic permittivity in r²SCAN, and wasn't made self-consistent. Fitted to the screening in the random-phase approximation on r²SCAN's bands, its inverse range is 1.22 Å⁻¹.", "The search can still miss a lower structure. In 91 settled defects of a random sample, twelve further random starting structures at each charge that they held lowered the least energy at some Fermi level by over 0.1 eV in 11, in r²SCAN's first supercell. The median of those falls was 0.4 eV (17% of the gap), and the largest 1.9 eV. Counting unstable charges too, 27 of 424 states fell by over 0.1 eV. This record's values include no such further random structures.", "To scale any error here, 0.1 eV is 4.4% of this crystal's gap in HSE06. The tests and other runs of ours that the methods' notes cite mostly used earlier builds of the programs."], "on r²SCAN": ["Aligned by the mean electrostatic potential, HSE06's valence-band top lies 0.27 eV below r²SCAN's, and its conduction-band bottom 0.08 eV above r²SCAN's, whose gap is 1.92 eV with the supercell's settings. Unless it is said below, a deep level stays put while those edges move, so its depth changes by that edge's shift.", "With r²SCAN, VASP also relaxed the states that are stable or nearly so in a larger supercell, of 96 atoms whose images lie 13.9 Å apart, and corrected them likewise. That changed their energies by +0.05 eV at +1, +0.06 eV at 0, +0.07 eV at 0 with the electron trapped and +0.11 eV at −1. The results include those changes, while the structures and the relaxation that follows a capture are the first cell's. Any other charge takes the change of the nearest one that was repeated without a trapped carrier. Counting from the valence-band top, the first cell alone gave (+1/0) at 1.66 eV.", "At the level (+1/0) the electron is localised on a single Hf (one with 4 P neighbours). Its energy is taken from the orbital that it fills, in the distorted cell with that orbital empty, since r²SCAN would spread it out, and moves with the conduction-band bottom from r²SCAN to HSE06. It isn't known whether the defect can turn negative, since no starting structure put a second electron into the first one's distortion.", "At a charge of +1, it has 4 P at 2.52 Å, where In had 4 P at 2.54 Å. At a charge of 0 the defect has the localised electron. 66% of its orbital is on one Hf. The Hf's 4 bonds to P, of 2.52 Å, shorten by 0.02 Å.", "These energies put the crystal 14 meV per atom above its competing phases of other formulas, which is within the functional's error, so it is taken as level with them, which narrows the chemical potentials' range or fixes them.", "At a charge of 0 the defect can capture a hole from the valence-band top, which frees 1.67 eV. The atoms then move, by 1.5 amu^½ Å in mass-weighted distance, and give 0.13 eV to phonons, so the emission peaks at 1.54 eV. Of that relaxation, 0.06 eV is the correction for the cell's size, mostly for the ions' polarisation beyond it. The motion and its forces are only those within the cell. They relax too little within the cell for the phonons' energy to be told from noise, but by a classical estimate the band is 0.19 eV wide at half its height at 300 K. As it came, that energy is 34 meV, for a Huang–Rhys factor of 3.7, which is only for information. The two states' parabolas cross 4.7 eV up, which is the classical barrier to capture without light. Any error in HSE06's gap passes into these energies. This isn't the light of a transition within Hf's own d or f shells, which wasn't calculated. With so little relaxation the barrier can't be told from noise either. In our tests of an earlier version of this method in GaN, emission peaks were 0.15 to 0.9 eV too low, or 4 to 26% of its gap.", "Where Hf has a partly filled d or f shell, its levels are less sure, since r²SCAN misplaces such a shell. At a charge of −1 the extra electrons spread widely from each of the search's usual starting structures that settled in PBEsol, whose conduction band lies too low. So four distorted starting structures were relaxed again at a k-point where that band lies 0.38 eV higher. The lowest structure that kept those electrons localised gave no such state back at the usual k-point, with its atoms held. A DX centre isn't ruled out.", "With the Fermi level at the valence-band top, the formation energy is 10.89 eV at a charge of −3. By these runs that charge is never stable, and in a larger cell the defect may not keep it.", "At a charge of −1 and −2, where it isn't stable, the last carriers may be the band's own, which only so small a cell holds near the defect.", "The chemical potentials rest on energies at 0 K in r²SCAN, by our DFT code, of the elements, the host and any competing phases, each relaxed within its symmetry and searched for lower magnetic states in small cells. Those phases were picked from lists of known and predicted crystals by earlier calculations and learned potentials' estimates, so one may have been missed. Unmeasured cells that seem to be only the host with a little of the guest weren't counted.", "The formation energy depends only on the difference between the two chemical potentials, and other pairs may give the same."], "on HSE06": ["Our DFT code then relaxed the perfect cell and six of the defect's structures in HSE06, on the same lattice. The perfect cell's atoms hardly moved. The valence-band top and the gap of 2.27 eV are HSE06's by our DFT code for the crystal's own cell, whose atoms were relaxed likewise, but on a k-mesh and with its symmetry kept. That hardly changed the gap.", "At each structure's end our DFT code searched for a lower electronic state, with the net spin free. The atoms were held in that search, so it can miss a state that is lower only once they have moved. At a charge of −3 it found a state 0.10 eV lower, with a net moment of 2.0 μB, which isn't counted, since a carrier is in a band or a wide orbital there, which gains too much by exchange with itself in so small a cell.", "With r²SCAN, VASP also relaxed the states that are stable or nearly so in a larger supercell, of 96 atoms whose images lie 13.9 Å apart, and corrected them likewise. That changed their energies by +0.05 eV at +1, +0.07 eV at 0 and +0.11 eV at −1. HSE06 wasn't run in that cell, and its energies at those charges are given the same changes. Any other charge takes the change of the nearest one that was repeated without a trapped carrier. Where its own electron is spread and not trapped, that state takes the change of the one without it.", "As the Fermi level rises through the gap, the defect's charge goes from +1 to 0. (+1/0) lies 1.77 eV above the valence-band top and 0.50 eV below the conduction-band bottom. No negative state was found to be stable in the gap (but no starting structure put a second electron into the first one's distortion).", "Counting from the valence-band top, the study from r²SCAN's energies, in the same gap, has (+1/0) at 1.67 eV. That study's energy at a charge of 0 isn't plain r²SCAN's, whose self-interaction tends to spread a carrier. The trapped electron's energy is taken from its orbital, as calculated in the same structure without that carrier.", "At a charge of +1, it has 4 P at 2.51 Å, where In had 4 P at 2.54 Å. At a charge of 0, with one unpaired electron and 57% of the atoms' spin on one Hf, it has 4 P at 2.53 Å, where In had 4 P at 2.54 Å.", "The defect's own relaxation in HSE06 gained 0.01 eV at +1, 0.02 eV at 0, 0.01 eV at −1, 0.01 eV at −2 and 0.01 eV at −3. With self-interaction taken out, the study in r²SCAN traps an electron 0.60 eV from the conduction-band bottom, at a charge of 0. Methods can differ by half an eV or more on such a carrier, even on one structure.", "At a charge of 0 the defect can capture a hole from the valence-band top, which frees 1.77 eV. The atoms then move, by 1.2 amu^½ Å in mass-weighted distance, and give 0.13 eV to phonons, so the emission peaks at 1.64 eV. Of that relaxation, 0.06 eV is the correction for the cell's size, mostly for the ions' polarisation beyond it. The motion and its forces are only those within the cell. They relax too little within the cell for the phonons' energy to be told from noise, but by a classical estimate the band is 0.19 eV wide at half its height at 300 K. As it came, that energy is 38 meV, for a Huang–Rhys factor of 3.3, which is only for information. The two states' parabolas cross 5.3 eV up, which is the classical barrier to capture without light. Any error in HSE06's gap passes into these energies. This isn't the light of a transition within Hf's own d or f shells, which wasn't calculated. With so little relaxation the barrier can't be told from noise either. This hybrid's light, as it's calculated here, wasn't checked against measurement.", "Where Hf has a partly filled d or f shell, its levels are less sure, since its starting structures and spins come from semilocal functionals, and a hybrid too can misplace such a shell. At a charge of −1 the extra electrons spread widely from each of the search's usual starting structures that settled in PBEsol, whose conduction band lies too low. So four distorted starting structures were relaxed again at a k-point where that band lies 0.38 eV higher. The lowest structure that kept those electrons localised gave no such state back at the usual k-point, with its atoms held. A DX centre isn't ruled out."], "on DD-RSH-CAM": ["Our DFT code then relaxed the perfect cell and six of the defect's structures in DD-RSH-CAM, on the same lattice. The perfect cell's atoms moved by up to 0.01 Å, which gained 0.00 eV, and the defect's structures were given the same moves beforehand. The valence-band top and the gap of 2.38 eV are DD-RSH-CAM's by our DFT code for the crystal's own cell, whose atoms were relaxed likewise, but on a k-mesh and with its symmetry kept. That hardly changed the gap. DD-RSH-CAM's share of exact exchange falls from 100% at short range to 12% at long range, which is the inverse of the crystal's electronic permittivity, and is half way between at 0.4 Å.", "At each structure's end our DFT code searched for a lower electronic state, with the net spin free. The atoms were held in that search, so it can miss a state that is lower only once they have moved. At a charge of −3 it found a state 0.11 eV lower, with a net moment of 2.0 μB, which isn't counted, since a carrier is in a band or a wide orbital there, which gains too much by exchange with itself in so small a cell.", "With r²SCAN, VASP also relaxed the states that are stable or nearly so in a larger supercell, of 96 atoms whose images lie 13.9 Å apart, and corrected them likewise. That changed their energies by +0.05 eV at +1, +0.07 eV at 0 and +0.11 eV at −1. DD-RSH-CAM wasn't run in that cell, and its energies at those charges are given the same changes. Any other charge takes the change of the nearest one that was repeated without a trapped carrier. Where its own electron is spread and not trapped, that state takes the change of the one without it.", "As the Fermi level rises through the gap, the defect's charge goes from +1 to 0. (+1/0) lies 1.84 eV above the valence-band top and 0.54 eV below the conduction-band bottom. No negative state was found to be stable in the gap (but no starting structure put a second electron into the first one's distortion).", "Counting from the valence-band top, the study from r²SCAN's energies, in HSE06's gap of 2.3 eV, has (+1/0) at 1.67 eV. That puts (+1/0) 0.60 eV below HSE06's conduction-band bottom. That study's energy at a charge of 0 isn't plain r²SCAN's, whose self-interaction tends to spread a carrier. The trapped electron's energy is taken from its orbital, as calculated in the same structure without that carrier.", "At a charge of +1, it has 4 P at 2.50 Å, where In had 4 P at 2.54 Å. At a charge of 0, with one unpaired electron and 57% of the atoms' spin on one Hf, it has 4 P at 2.54 Å, where In had 4 P at 2.54 Å.", "The defect's own relaxation in DD-RSH-CAM gained 0.01 eV at +1, 0.02 eV at 0, 0.01 eV at −1, 0.01 eV at −2 and 0.01 eV at −3. With self-interaction taken out, the study in r²SCAN traps an electron 0.60 eV from the conduction-band bottom, at a charge of 0. Methods can differ by half an eV or more on such a carrier, even on one structure.", "At a charge of 0 the defect can capture a hole from the valence-band top, which frees 1.84 eV. The atoms then move, by 1.3 amu^½ Å in mass-weighted distance, and give 0.13 eV to phonons, so the emission peaks at 1.71 eV. Of that relaxation, 0.06 eV is the correction for the cell's size, mostly for the ions' polarisation beyond it. The motion and its forces are only those within the cell. They relax too little within the cell for the phonons' energy to be told from noise, but by a classical estimate the band is 0.19 eV wide at half its height at 300 K. As it came, that energy is 39 meV, for a Huang–Rhys factor of 3.2, which is only for information. The two states' parabolas cross 5.9 eV up, which is the classical barrier to capture without light. Any error in DD-RSH-CAM's gap passes into these energies. This isn't the light of a transition within Hf's own d or f shells, which wasn't calculated. With so little relaxation the barrier can't be told from noise either. This hybrid's light, as it's calculated here, wasn't checked against measurement.", "Where Hf has a partly filled d or f shell, its levels are less sure, since its starting structures and spins come from semilocal functionals, and a hybrid too can misplace such a shell. At a charge of −1 the extra electrons spread widely from each of the search's usual starting structures that settled in PBEsol, whose conduction band lies too low. So four distorted starting structures were relaxed again at a k-point where that band lies 0.38 eV higher. The lowest structure that kept those electrons localised gave no such state back at the usual k-point, with its atoms held. A DX centre isn't ruled out."]}, "run_times": ["HSE06 single point, with a search for lower states, in our DFT code, 2 runs (48 atoms): 66 to 77 s each on 8 vCPUs (AMD EPYC, Intel Xeon).", "HSE06 relaxation, with a search for lower states, in our DFT code, 7 runs (48 atoms): 31 to 1,033 s each on 8 vCPUs (AMD EPYC, Intel Xeon).", "HSE06 band edges of the host in our DFT code (4 atoms): 3 s on 16 vCPUs (AMD EPYC).", "HSE06 relaxation of the host's own cell in our DFT code (4 atoms): 10 s on 8 vCPUs (Intel Xeon).", "HSE06 band edges of the host in our DFT code (4 atoms): 5 s on 8 vCPUs (AMD EPYC).", "DD-RSH-CAM single point, with a search for lower states, in our DFT code, 2 runs (48 atoms): 85 to 171 s each on 8 vCPUs (AMD EPYC, Intel Xeon).", "DD-RSH-CAM relaxation, with a search for lower states, in our DFT code, 7 runs (48 atoms): 56 to 1,148 s each on 8 vCPUs (AMD EPYC, Intel Xeon).", "DD-RSH-CAM band edges of the host in our DFT code (4 atoms): 5 s on 16 vCPUs (AMD EPYC).", "DD-RSH-CAM relaxation of the host's own cell in our DFT code (4 atoms): 28 s on 8 vCPUs (Intel Xeon).", "DD-RSH-CAM band edges of the host in our DFT code (4 atoms): 12 s on 8 vCPUs (Intel Xeon).", "HSE06 single point of a reference in our DFT code, 2 runs (1 to 2 atoms): 15 to 21 s each on 8 vCPUs (AMD EPYC).", "r²SCAN single point, with a search for lower states, in our DFT code, 3 runs (48 atoms): 45 to 89 s each on 8 vCPUs (Intel Xeon).", "r²SCAN single point of a reference in our DFT code, 2 runs (1 to 2 atoms): 4 to 5 s each on 8 vCPUs (AMD EPYC)."]}